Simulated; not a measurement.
{"formula": "Rb3Y3SnS8", "space_group": "R-3m", "property": "Mössbauer parameters", "of": {"nucleus": "119Sn"}, "method": {"name": "r²SCAN+rVV10", "program": "dft", "known_error": "In our tests its isomer shifts missed 27 measured ones by 0.12 mm/s on average, and its splittings were typically a quarter off, and too large for tin(II)."}, "notes": ["The parameters are for atoms at rest. Velocities are for the γ ray of 23.87 keV. The splitting has the sign of eQVzz, for the excited level's tabulated quadrupole moment Q of −132 mb (Stone, IAEA, INDC(NDS)-0833, 2021).", "The isomer shift is against CaSnO₃ or SnO₂, from the density at the nucleus by a straight line that is fitted to the measured shifts of 27 sites. How well it ranks similar crystals hasn't been tested.", "Spin–orbit coupling is left out, which can move the gradients at and beside Sn. In our tests it moved some heavy elements' by next to nothing, and Bi's in Bi₂Se₃ by over half."], "caution": "The crystal's structure or ground state is in some doubt; see the notes after the results.", "structure": {"cell": {"a": 7.922, "c": 23.288}, "sites": [["Rb", "9d", 0.5, 0, 0.5], ["Y", "9e", 0.5, 0, 0], ["Sn", "3a", 0, 0, 0], ["S", "6c", 0, 0, 0.2694], ["S", "18h", 0.1583, 0.8417, 0.0623]], "relaxed_in": "r²SCAN+rVV10", "starting_structure": "a calculated one from the Alexandria database"}, "values": {"sites": {"Sn": {"isomer_shift_mm_per_s": 1.08, "quadrupole_splitting_mm_per_s": 0.05, "Vzz_1e21_V_per_m2": -0.61, "asymmetry": 0, "Vzz_axis": "along c"}}}, "ground_state": {"method": "r²SCAN+rVV10", "program": "dft", "energy_above_hull_meV_per_atom": 21, "magnetic_order": "none"}, "notes_on_the_results": {"notes": ["By Löwdin's projections, Sn's valence shell holds 1.16 s and 1.95 p electrons, of which the p orbital along the axis of Vzz holds 0.66 electrons, and the two across it 0.64 each on average. These counts move charge from anions to cations, so they compare only between sites with like neighbours, and to about 0.03 electron. In our tests an imbalance of under 0.2 electron followed the gradient poorly. In a few test crystals an s electron was worth about +3.6 mm/s of shift, and a p electron −0.4.", "The remaining notes are on the crystal's structure and ground state.", "At its size, the gap in r²SCAN+rVV10 is typically 20 to 40% too narrow, by our tests, and can be under half the real one."]}, "run_times": {"this_property": ["r²SCAN+rVV10 single point with electric field gradients (15 atoms, 100 k-points): 28 s on 4 vCPUs (Intel Xeon).", "r²SCAN+rVV10 single point (15 atoms, 100 k-points): 29 s on 4 vCPUs (Intel Xeon).", "Together these used 3.8 vCPU-minutes."]}}